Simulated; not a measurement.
{"formula": "C", "space_group": "Fd-3m", "property": "an insulator's quasiparticle gap, as photoemission measures it", "method": {"name": "a repeat of G₀W₀, starting from the crystal as relaxed in r²SCAN", "program": "VASP 6.6.1", "settings": {"start": "r²SCAN"}, "as_run": ["G₀W₀ was repeated only on a coarser k-mesh and with the smaller bases, with no estimate of the repeat's own error. The corrections for finer meshes and for the largest basis are our DFT code's in both results, and are unchecked."], "by_quantity": ["band gap, least direct gap: G₀W₀ from r²SCAN"], "the_first_calculation_in_general": "One step of many-body perturbation theory corrects a starting functional's band edges for screened exchange and correlation. Excitons, phonons and spin–orbit coupling, which usually lower absorption edges, are left out. Started from r²SCAN it averaged 0.1 eV above 24 simple solids' measured gaps, and started from HSE06 0.3, scattering by 0.2. From r²SCAN, shallow filled d levels left gaps too narrow, by 1.4 eV in CuCl and 0.5 in ZnO, probably partly because our basis is incomplete. Our DFT code calculates the quasiparticle levels. Our own scripts extrapolate them in plane waves and k-points, interpolate the corrections onto the crystal's denser bands, and for heavy atoms may estimate spin–orbit coupling from its effect in r²SCAN."}, "caution": "Some of these results are doubtful; see the notes after them.", "values": {"band_gap_by_G₀W₀_from_r²SCAN_in_eV": 5.8, "least_direct_gap_by_G₀W₀_from_r²SCAN_in_eV": 7.65, "excess_of_the_least_direct_gap_over_the_band_gap_by_G₀W₀_from_r²SCAN_in_eV": 1.84}, "structure": {"origin_choice": 2, "cell": {"a": 3.56}, "sites": [["C", "8a", 0.125, 0.125, 0.125]], "relaxed_in": "r²SCAN", "starting_structure": "a measured one from the Crystallography Open Database"}, "notes_on_the_results": {"notes": ["VASP repeated G₀W₀ from r²SCAN on the ground state's structure, with its own PAW files, on 216 k-points. A band edge lies off that mesh, so the two codes are taken to differ there as they do on it. VASP also repeated the runs that extrapolate the basis, up to a cutoff of 400 eV in the screening, on a coarse mesh. The corrections for finer meshes and higher cutoffs are our DFT code's.", "Band gap by G₀W₀: 5.80 eV with VASP's runs in place of those of our DFT code, against 5.76 from our DFT code alone. The least direct gap is 7.65 eV, against 7.60.", "G₀W₀ was repeated only on a coarser k-mesh and with the smaller bases, with no estimate of the repeat's own error. The corrections for finer meshes and for the largest basis are our DFT code's in both results, and are unchecked."]}, "run_times": {"this_calculation": ["VASP, G₀W₀@r²SCAN quasiparticle energies with their ground state, 4 runs (2 atoms): from 10 s (3×3×3 k-mesh, 32 bands, 100 eV screening cutoff) to 16 s (3×3×3 k-mesh, 208 bands, 400 eV screening cutoff) on 16 vCPUs, summing to 52 s."]}}